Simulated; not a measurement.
{"material": "amorphous In₈₇Zn₇Sn₆ oxide", "family": "amorphous oxide semiconductors", "design": {"base": "In", "second": "Zn", "second_percent": 7, "third": "Sn", "third_percent": 6, "fourth": null, "fourth_percent": 0}, "nominal_atomic_percent": {"In": 34.87, "O": 59.92, "Sn": 2.4, "Zn": 2.81}, "method": "One cell of this glass, which learned potentials quenched from the melt and DFT then relaxed. One cell's values scatter about the glass's. Springs kept the hot anions from pairing. So fast a quench leaves more disorder than a real glass has, and the composition may really crystallise or unmix. VASP then calculated the cells in r²SCAN+rVV10 at one k-point, without spin. A cell counts as relaxed if no force is over 0.15 eV/Å. A learned potential proposes how the ions follow a strain or a field, and directions in which it slides are pinned. That can leave one cell's modulus a fifth too high. The moduli are Voigt's averages, an upper bound. Neighbours are counted within 1.32 times the cation's usual distance to its three nearest anions, and their means are over the cations. The mean bond length averages each kind of bond's median. The formation energy is from the elements' crystals and molecules, whose runs had their own cutoff and k-meshes, with no correction. The electrons' responses are plain r²SCAN's. ε∞ is from our DFT code, by perturbation theory on a 3×3×3 mesh, with the cells as VASP had relaxed them. The ions' part of κ is VASP's, with Born charges from a finite field at one k-point. The spectrum is VASP's, of independent electrons on a 3×3×3 mesh, with the empty bands raised by HSE06's shift. Tauc's line is fitted where α is 30,000 to 200,000 per cm, and no gap is given where it ends well below the cells' lowest transitions. The index is at 633 nm, from our DFT code's ε∞, with that spectrum's dispersion.", "check_against_measurements": {"summary": "Against measurements on dense films and bulk glasses of oxides and oxynitrides, this method's mean error, and its root-mean-square error in a change, were: density 1% low and 5% (45 cases); Young's modulus 18% low and 21% (29 cases); index 1% high and 3% (34 cases); dielectric constant κ 3% low and 37% (76 cases); Tauc gap 13% low and 23% (31 cases, and 1 with no value). Over amorphous materials of all sorts, they were 1% high and 2% for 50 bond lengths, and 1% high and 13% for 53 coordination numbers. No formation energy or thermal conductivity was compared. Those cases had ε∞ from VASP's finite field at one k-point, so the index and κ with our DFT code's ε∞ haven't been compared with measurements.", "properties": {"density": {"bar": "met", "least_change_taken_as_resolved": "12%"}, "Young's modulus": {"bar": "missed, with an error in a change of 21% (23% among films), against a bar of 11% and 64% for predicting no change", "least_change_taken_as_resolved": "26%"}, "refractive index": {"bar": "missed, with an error in a change of 4.1% among films, against a bar of 3.5% and 19% for predicting no change", "least_change_taken_as_resolved": "7%"}, "dielectric constant κ": {"bar": "missed, with an error in a change of 37% (45% among films), against a bar of 15% and 90% for predicting no change", "least_change_taken_as_resolved": "57%"}, "mean bond length": {"bar": "missed, with an error in a change of 2.7% among films, against a bar of 2% and 22% for predicting no change", "least_change_taken_as_resolved": "4%"}, "mean coordination number": {"bar": "missed, with an error in a change of 13% (15% among films), against a bar of 10% and 69% for predicting no change", "least_change_taken_as_resolved": "17%"}}}, "atoms_in_the_cell": {"In": 34, "O": 58, "Sn": 2, "Zn": 3}, "density_g_per_cm3": 6.801, "youngs_modulus_gpa": 115.354, "mean_coordination": 5.667, "mean_bond_length_angstrom": 2.155, "formation_energy_ev_per_atom": -1.769, "static_dielectric_constant": 15.554, "refractive_index": 2.207, "bulk_modulus_gpa": 120.37, "shear_modulus_gpa": 43.033, "electronic_dielectric_constant": 4.52, "hse06_gap_between_levels_at_gamma_ev": 2.074, "failures": [], "structure_from_the_learned_potential": {"cubic_cell_side_angstrom": 10.89, "positions_angstrom": {"In": [[2.798, 4.925, 6.552], [5.042, 9.275, 2.904], [7.67, 7.279, 1.834], [4.655, 9.352, 10.762], [3.522, 1.115, 1.681], [9.772, 10.099, 1.107], [5.104, 3.798, 2.615], [10.625, 4.81, 8.416], [9.893, 10.268, 6.758], [9.991, 1.79, 9.117], [5.703, 7.528, 7.763], [1.605, 10.77, 4.197], [7.769, 5.058, 10.016], [10.449, 8.064, 3.683], [2.955, 2.89, 10.038], [8.156, 4.244, 2.648], [10.878, 2.027, 1.626], [1.965, 8.68, 1.391], [4.893, 6.161, 0.44], [6.706, 1.388, 0.878], [2.482, 6.561, 9.31], [7.984, 1.362, 4.001], [10.623, 4.731, 4.692], [10.743, 5.481, 1.352], [6.594, 1.781, 7.746], [4.724, 1.065, 5.041], [7.393, 10.066, 8.983], [2.438, 6.231, 3.333], [1.455, 10.482, 9.567], [5.52, 6.524, 4.772], [1.942, 1.984, 7.239], [8.795, 6.988, 6.814], [7.474, 4.152, 5.901], [1.273, 8.006, 6.66]], "O": [[8.62, 10.705, 5.199], [5.389, 9.292, 8.895], [8.763, 0.918, 1.912], [3.323, 7.649, 10.831], [3.704, 5.585, 4.866], [3.543, 10.798, 3.385], [10.723, 0.732, 10.763], [8.562, 0.689, 7.934], [10.357, 8.399, 7.836], [3.875, 2.518, 3.693], [3.977, 6.33, 7.721], [0.866, 7.084, 2.119], [2.766, 0.616, 5.902], [6.495, 4.82, 4.008], [6.666, 3.813, 8.017], [6.719, 0.994, 9.779], [5.339, 8.42, 5.827], [2.433, 9.019, 8.126], [6.225, 10.668, 4.103], [3.595, 3.37, 7.716], [0.377, 0.526, 7.878], [5.821, 8.0, 1.045], [6.843, 5.151, 1.129], [9.049, 6.529, 0.401], [0.913, 3.093, 8.813], [0.854, 6.768, 4.928], [0.511, 6.081, 10.139], [8.944, 8.766, 2.399], [1.37, 3.562, 5.757], [9.522, 4.988, 6.471], [8.986, 6.309, 8.744], [2.837, 10.339, 0.392], [3.999, 5.422, 2.125], [0.459, 8.93, 10.665], [6.645, 2.231, 5.583], [1.304, 6.054, 7.595], [0.487, 9.49, 5.392], [5.339, 0.348, 6.956], [5.384, 10.704, 1.319], [9.122, 3.629, 9.341], [8.66, 9.182, 10.327], [6.563, 7.924, 3.6], [8.892, 8.074, 5.126], [0.718, 1.628, 3.527], [6.827, 6.146, 6.451], [3.302, 8.137, 2.97], [6.82, 2.536, 2.589], [9.391, 5.908, 3.147], [8.968, 3.278, 4.393], [6.069, 6.194, 9.498], [4.772, 2.546, 0.721], [1.983, 2.349, 0.937], [7.593, 8.813, 7.299], [3.613, 4.873, 10.067], [0.576, 9.796, 2.565], [2.937, 0.984, 8.958], [9.714, 3.688, 1.263], [1.101, 4.532, 3.062]], "Sn": [[9.984, 7.688, 9.845], [7.179, 9.228, 5.222]], "Zn": [[3.818, 10.375, 7.678], [2.024, 3.012, 3.906], [4.979, 4.677, 8.503]]}}, "structure_relaxed_by_dft": {"cubic_cell_side_angstrom": 10.874, "positions_angstrom": {"In": [[2.792, 4.908, 6.544], [5.038, 9.263, 2.899], [7.65, 7.261, 1.841], [4.643, 9.359, 10.753], [3.515, 1.13, 1.69], [9.754, 10.086, 1.104], [5.103, 3.807, 2.594], [10.619, 4.796, 8.416], [9.871, 10.249, 6.762], [9.987, 1.779, 9.105], [5.692, 7.521, 7.749], [1.608, 10.738, 4.201], [7.731, 5.026, 9.964], [10.426, 8.056, 3.678], [2.974, 2.888, 10.021], [8.141, 4.229, 2.638], [10.873, 2.024, 1.63], [1.957, 8.669, 1.394], [4.877, 6.163, 0.426], [6.702, 1.395, 0.871], [2.473, 6.597, 9.281], [7.964, 1.354, 3.991], [10.61, 4.715, 4.686], [10.721, 5.476, 1.338], [6.563, 1.799, 7.739], [4.72, 1.059, 5.038], [7.366, 10.063, 8.96], [2.428, 6.216, 3.323], [1.46, 10.46, 9.558], [5.495, 6.517, 4.761], [1.948, 1.97, 7.23], [8.784, 6.971, 6.802], [7.469, 4.157, 5.882], [1.266, 7.982, 6.65]], "O": [[8.611, 10.695, 5.201], [5.368, 9.274, 8.885], [8.75, 0.923, 1.903], [3.317, 7.652, 10.823], [3.694, 5.549, 4.848], [3.541, 10.777, 3.386], [10.717, 0.725, 10.749], [8.542, 0.706, 7.926], [10.341, 8.38, 7.831], [3.891, 2.511, 3.677], [3.963, 6.329, 7.689], [0.855, 7.076, 2.121], [2.772, 0.602, 5.899], [6.49, 4.828, 3.987], [6.676, 3.829, 8.058], [6.667, 0.993, 9.759], [5.317, 8.417, 5.817], [2.43, 8.97, 8.135], [6.228, 10.666, 4.09], [3.629, 3.342, 7.674], [0.381, 0.516, 7.869], [5.811, 7.997, 1.052], [6.814, 5.113, 1.105], [9.022, 6.518, 0.401], [0.934, 3.085, 8.804], [0.849, 6.74, 4.923], [0.515, 6.078, 10.127], [8.921, 8.756, 2.39], [1.364, 3.542, 5.752], [9.504, 4.965, 6.465], [8.969, 6.287, 8.728], [2.82, 10.34, 0.409], [3.99, 5.428, 2.116], [0.456, 8.909, 10.652], [6.624, 2.254, 5.587], [1.296, 6.031, 7.581], [0.481, 9.467, 5.395], [5.373, 0.318, 6.932], [5.378, 10.706, 1.323], [9.129, 3.613, 9.35], [8.645, 9.182, 10.298], [6.552, 7.912, 3.602], [8.872, 8.058, 5.113], [0.745, 1.617, 3.516], [6.811, 6.133, 6.435], [3.294, 8.123, 2.982], [6.8, 2.527, 2.59], [9.369, 5.899, 3.145], [8.963, 3.26, 4.384], [6.06, 6.224, 9.482], [4.761, 2.559, 0.701], [1.978, 2.354, 0.923], [7.582, 8.796, 7.289], [3.59, 4.886, 10.032], [0.569, 9.785, 2.57], [2.953, 0.969, 8.94], [9.699, 3.677, 1.271], [1.1, 4.512, 3.049]], "Sn": [[9.957, 7.674, 9.833], [7.166, 9.222, 5.22]], "Zn": [[3.836, 10.344, 7.674], [2.043, 3.008, 3.906], [4.968, 4.686, 8.487]]}}, "run_times": ["r²SCAN response to a field in our DFT code, 4 runs (97 to 98 atoms): 30 to 32 s each on one H100."]}